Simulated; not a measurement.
{"formula": "Ba3Nb2O2(PO4)4", "space_group": "P-1", "property": "spin–orbit splittings at the band edges", "method": {"name": "r²SCAN with spin–orbit coupling", "program": "dft", "known_error": "In our tests on 11 semiconductors with no atom heavier than tellurium, r²SCAN's split-off energies were typically 5% under the measured ones (in Carrier and Wei, arXiv:cond-mat/0403409), while its gaps are usually too narrow, and its spin splittings have had only one test against measurement (Sakano et al., arXiv:1205.3005)."}, "notes": ["The bands, and so the gap, were made self-consistent with spin–orbit coupling, with no atom moved.", "The crystal has an inversion, which with time reversal keeps every level twofold, so no band's spins are split.", "Coordinates of k are in the reciprocal axes of the conventional cell.", "The remaining notes are on the crystal's structure and ground state.", "In a wide-gap oxide of Ti, V, Nb, Ta, Mo or W, the gap in r²SCAN is typically 0 to 15% below the measured edge of absorption, by our tests."], "values": {"r²SCAN_gap_without_the_coupling_eV": 3.71, "r²SCAN_gap_with_the_coupling_eV": 3.71, "valence_top_at": "zone-boundary point k = (0, 0.5, 0)", "conduction_bottom_at": "near k = (0, 0.08, −0.25)", "valence_spin_splitting_meV": 0, "valence_spin_splitting_coefficient_α_eV_Å": 0, "conduction_spin_splitting_meV": 0, "conduction_spin_splitting_coefficient_α_eV_Å": 0}, "structure": {"cell": {"a": 4.943, "b": 8.986, "c": 9.564, "alpha": 87.42, "beta": 79.97, "gamma": 78.92}, "sites": [["Ba", "1a", 0, 0, 0], ["Ba", "2i", 0.5056, 0.7706, 0.4067], ["Nb", "2i", 0.2339, 0.6162, 0.7714], ["P", "2i", 0.2034, 0.6306, 0.1396], ["P", "2i", 0.3188, 0.1232, 0.2793], ["O", "2i", 0.034, 0.7525, 0.2406], ["O", "2i", 0.0462, 0.1871, 0.2169], ["O", "2i", 0.0652, 0.4902, 0.1396], ["O", "2i", 0.249, 0.0676, 0.4304], ["O", "2i", 0.232, 0.5691, 0.5956], ["O", "2i", 0.2558, 0.6919, 0.9878], ["O", "2i", 0.4677, 0.2608, 0.2865], ["O", "2i", 0.4881, 0.5718, 0.1913], ["O", "2i", 0.4935, 0.0011, 0.1797]], "relaxed_in": "r²SCAN", "starting_structure": "a measured one from the Crystallography Open Database"}, "ground_state": {"method": "r²SCAN", "program": "dft", "energy_above_hull_meV_per_atom": 0, "magnetic_order": "none"}, "notes_on_the_results": {"notes": ["Without the coupling, neither edge is a threefold level that lies clear of the other bands, so no split-off energy is given."]}, "run_times": {"this_property": ["r²SCAN+SOC single point with band energies (27 atoms, 24 k-points, with a search for the band edges over many further k-points): 32 s on 16 vCPUs (AMD EPYC)."]}}